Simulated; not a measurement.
{"formula": "Pd3Bi2P", "space_group": "Cmcm", "property": "orbital make-up of the electronic states", "method": {"name": "r²SCAN, with Löwdin's projections of the states", "program": "our DFT code", "known_error": "In our tests on 61 crystals, our DFT code and VASP agreed within 0.05 eV on a centre and 1 point on a share nine times in ten, but another choice of orbitals often changes a share by 10 to 60% of itself, and typically moves a centre by 0.1 eV, or by 0.3 for an early metal's d and 0.7 for a metal's p."}, "notes": ["Our DFT code projects the states on free atoms' orbitals, made orthogonal by Löwdin's method, and our own script averages over energy, so counts and shares are approximate.", "A shell's centre is the mean energy of the middle 80% of its filled states, over all its element's atoms, and its marks are the means around their 10% and 90% points. Its count includes its share of the bonds, so a formally empty shell has one too.", "Energies are from the Fermi level, and states are counted down to −12 eV, or −17 for Bi 6s, Bi 6p and P 3p. A shell may have gaps between its marks, so its centre is a mean and needn't be a level. Weight in a distant band can pull a mark far out, and the centre too.", "Densities of states are of both spins, and are converged to about 5%, except beside narrow peaks and in dips. Those at the Fermi level are averaged over about 0.1 eV, so beside a steep edge they take in its tail.", "The rest of the states lies in shells that aren't named, such as most elements' outer s, or in no orbital, as between the atoms. Most metals' empty p shells aren't projected on, so their neighbours' counts and shares take in part of that weight.", "These states are calculated without spin–orbit coupling, which would split Bi 6p."], "structure": {"cell": {"a": 11.392, "b": 7.909, "c": 5.577}, "sites": [["Pd", "4c", 0, 0.0599, 0.25], ["Pd", "8e", 0.3725, 0, 0], ["Bi", "8g", 0.1757, 0.8283, 0.25], ["P", "4c", 0, 0.3463, 0.25]], "relaxed_in": "r²SCAN", "starting_structure": "a calculated one from the Alexandria database"}, "values": {"filled_shells": {"Pd 4d": {"electrons_per_atom": 9.2, "centre_eV": -3.36, "lower_mark_eV": -5.4, "upper_mark_eV": -1.7}, "Bi 6s": {"electrons_per_atom": 1.9, "centre_eV": -10.85, "lower_mark_eV": -12.1, "upper_mark_eV": -4.9}, "Bi 6p": {"electrons_per_atom": 3.1, "centre_eV": -2.94, "lower_mark_eV": -5.5, "upper_mark_eV": -0.5}, "P 3p": {"electrons_per_atom": 3.4, "centre_eV": -4.47, "lower_mark_eV": -6.2, "upper_mark_eV": -0.6}}, "states_at_the_fermi_level_per_eV_per_atom": 0.54, "mean_states_per_eV_per_atom_in_ranges_from_the_fermi_level": {"−1.5 to 0 eV": 0.57, "−0.3 to 0 eV": 0.61, "0 to 0.3 eV": 0.42, "0 to 1.5 eV": 0.39}, "shares_at_the_fermi_level_percent": {"Bi 6p": 37, "Pd 4d": 33, "P 3p": 18, "Bi 6s": 3, "the rest": 10}, "states_at_the_fermi_level_per_eV_per_atom_of_its_element": {"Pd 4d": 0.35, "Bi 6s": 0.046, "Bi 6p": 0.6, "P 3p": 0.59}}, "ground_state": {"method": "r²SCAN", "program": "our DFT code", "energy_above_hull_meV_per_atom": 102, "magnetic_order": "none"}, "notes_on_the_results": {"notes": ["Within 1.5 eV of the Fermi level the density of states, per eV and atom and averaged over about 0.1 eV, is highest (0.72) at the lower end of that range. Within 1.5 eV of the Fermi level it is lowest (0.32) at +0.50 eV.", "The remaining notes are on the crystal's structure and ground state.", "The crystal's relaxation began in space group C2/c with 12 atoms in the primitive cell, and ended within 0.03 Å of the higher symmetry of space group Cmcm."]}, "run_times": {"this_property": ["Our DFT code, r²SCAN single point with density of states (12 atoms, 252 k-points, 1,200-point k-mesh for the density of states): 74 s on 16 vCPUs (Intel Xeon)."]}}